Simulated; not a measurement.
{"formula": "LaGeBO5", "space_group": "P3_1", "property": "lattice thermal conductivity", "of": {"temperature_K": 300}, "method": {"name": "the phonons' Boltzmann equation with three-phonon, four-phonon and isotope scattering, and wave-like tunnelling between branches, on forces from r²SCAN", "program": "The DFT code, phono3py 4.13 and FourPhonon 1.3, with our own scripts for the force constants", "known_error": "In our test of r²SCAN near 300 K on 44 crystals that are bonded in three dimensions, it lay typically 13% above single crystals' measured values and 50% above polycrystals', and one in ten was off by a factor of 2."}, "notes": ["The conductivity is a mean over directions, for the perfect lattice as it is at 0 K, whether or not that survives to this temperature.", "The force constants were fitted to the forces in 92 randomly displaced supercells, with Born charges found by perturbation theory with r²SCAN.", "The strongest bonds set the cubic forces' share, which says little of a loosely held atom.", "The carriers' medians are weighted by the heat that each mode carries, and that of the free path needn't be the product of the other two. These medians follow whichever modes still carry the heat, so more scattering can raise them.", "Branches are counted from the lowest at each wavevector.", "The phonons' mesh has 343 wavevectors, and a listed mode's share of the heat is that of all its equivalent wavevectors together. The modes nearest Γ also stand for the longer waves that the mesh misses, so their shares, and those of the lowest frequencies, depend on the mesh.", "Tunnelling between branches is in the conductivity, and is left out of the shares of the heat and of the medians.", "The grains' walls are taken to scatter every phonon. The values by axis within one grain have the bulk crystal's tunnelling.", "An element's sites are numbered in the order in which the structure lists them.", "Wavevectors q are in the reciprocal axes of the conventional cell.", "The remaining notes are on the crystal's structure and ground state.", "The gap in r²SCAN is typically 20 to 30% too narrow, by our tests."], "values": {"conductivity_W_per_m_K": 3.4, "conductivity_by_axis_W_per_m_K": {"a": 2.7, "b": 2.7, "c": 4.8}, "isotopically_pure_conductivity_W_per_m_K": 3.4, "conductivity_in_100_nm_grains_W_per_m_K": 2.5, "conductivity_by_axis_within_one_100_nm_grain_W_per_m_K": {"a": 1.8, "b": 1.8, "c": 3.8}, "frequency_below_which_heat_is_carried_in_100_nm_grains_cm-1": {"50%": 67, "90%": 472}, "percent_of_heat_by_the_lowest_three_branches_in_100_nm_grains": 57, "lattice_thermal_diffusivity_mm2_per_s": 1.5, "isochoric_heat_capacity_MJ_per_m3_K": 2.27, "heat_carriers": {"median_free_path_nm": 31, "median_speed_km_per_s": 3.1, "median_lifetime_ps": 9.0, "percent_of_heat_capacity_that_carries_half_the_heat": 0.52}, "frequency_below_which_heat_is_carried_cm-1": {"50%": 55, "90%": 393}, "percent_of_heat_by_frequency_cm-1": {"0 to 100": 73, "100 to 200": 10, "200 to 300": 5, "300 to 400": 3, "400 to 500": 2, "500 to 600": 2, "over 600": 5}, "percent_of_heat_by_branch": {"1": 26, "2": 27, "3": 16, "4": 1, "5": 1, "6": 1, "7 to 72": 26}, "modes_that_carry_the_most_heat": [{"branch": 1, "at": "q = (1/7, 0, 0)", "equivalent_wavevectors": 6, "frequency_cm-1": 27, "speed_km_per_s": 3.3, "lifetime_ps": 43, "percent_of_heat": 7.5}, {"branch": 2, "at": "q = (1/7, 0, 0)", "equivalent_wavevectors": 6, "frequency_cm-1": 27, "speed_km_per_s": 3.4, "lifetime_ps": 38, "percent_of_heat": 6.8}, {"branch": 3, "at": "q = (1/7, 0, 0)", "equivalent_wavevectors": 6, "frequency_cm-1": 48, "speed_km_per_s": 5.5, "lifetime_ps": 11, "percent_of_heat": 5.5}, {"branch": 3, "at": "q = (1/7, 0, 1/7)", "equivalent_wavevectors": 6, "frequency_cm-1": 66, "speed_km_per_s": 5.6, "lifetime_ps": 9.3, "percent_of_heat": 3.8}, {"branch": 2, "at": "q = (0, 0, 1/7)", "equivalent_wavevectors": 2, "frequency_cm-1": 24, "speed_km_per_s": 3.3, "lifetime_ps": 68, "percent_of_heat": 3.6}, {"branch": 1, "at": "q = (0, 1/7, 1/7)", "equivalent_wavevectors": 6, "frequency_cm-1": 34, "speed_km_per_s": 3.1, "lifetime_ps": 28, "percent_of_heat": 3.6}, {"branch": 3, "at": "q = (0, 0, 1/7)", "equivalent_wavevectors": 2, "frequency_cm-1": 49, "speed_km_per_s": 6.6, "lifetime_ps": 13, "percent_of_heat": 2.8}, {"branch": 3, "at": "q = (0, 1/7, 1/7)", "equivalent_wavevectors": 6, "frequency_cm-1": 66, "speed_km_per_s": 5.2, "lifetime_ps": 7.6, "percent_of_heat": 2.7}], "heat_capacity_weighted_anharmonic_linewidth_percent_of_frequency": 2.1, "cubic_forces_at_classical_thermal_displacements_percent_of_harmonic": 14, "four_phonon_percent_of_heat_carrying_phonons_scattering": 9, "tunnelling_percent_of_conductivity": 14}, "structure": {"cell": {"a": 7.016, "c": 6.866}, "sites": [["La", "3a", 0.0017, 0.412, 0], ["Ge", "3a", 0.4207, 0.006, 0.167], ["B", "3a", 0.0144, 0.8992, 0.9736], ["O", "3a", 0.0137, 0.0571, 0.11], ["O", "3a", 0.1394, 0.6126, 0.6728], ["O", "3a", 0.1549, 0.3479, 0.3452], ["O", "3a", 0.3266, 0.1419, 0.3257], ["O", "3a", 0.5478, 0.3897, 0.6564]], "relaxed_in": "r²SCAN", "starting_structure": "a measured one from the Crystallography Open Database"}, "ground_state": {"method": "r²SCAN", "program": "dft", "energy_above_hull_meV_per_atom": 0, "magnetic_order": "none"}, "notes_on_the_results": {"notes": ["The conductivity would be 9% higher without four-phonon scattering, and unchanged in the relaxation-time approximation.", "Our own correction for the longest sound waves, which phono3py's mesh samples poorly, gives 15% of the conductivity.", "Tunnelling isn't calculated again for the mean values without four-phonon scattering, with one isotope of each element and in grains, but is held at 0.47 W/(m K).", "By the fitted force constants, the lowest optical mode at Γ is 88 cm⁻¹, moving the atoms mostly perpendicular to c, with 74% of its kinetic energy on La and 20% on O (13% on O1); and the lowest mode of the waves that double the cell, at A, is 61 cm⁻¹, moving the atoms mostly perpendicular to c, with 54% of its kinetic energy on La, 23% on O and 21% on Ge.", "A separate calculation of its harmonic spectrum, by frozen waves, found no imaginary mode at its own wavevectors."]}, "run_times": {"this_property": ["Drawing of randomly displaced supercells: 6 s on 4 vCPUs (Intel Xeon).", "r²SCAN single point, 78 runs: from 11 s (120 atoms, 2 k-points) to 40 s (120 atoms, 2×2×2 k-mesh) on 16 vCPUs (AMD EPYC), summing to 23 min.", "r²SCAN single point, 18 runs: from 18 s (72 atoms, 2 k-points) to 33 s (72 atoms, 4 k-points) on 4 vCPUs (AMD EPYC), summing to 8.0 min.", "r²SCAN DFPT permittivity and Born charges with their ground state (24 atoms, 4×4×4 k-mesh, further k-points of its own for the field's response): 17 s on 16 vCPUs (AMD EPYC).", "phono3py and FourPhonon, phonon Boltzmann transport with three-phonon scattering and randomly sampled four-phonon processes, after a fit of force constants to given forces (24 atoms, 343 three-phonon q-points): 9.9 min on 16 vCPUs (AMD EPYC).", "Together these used 9.5 vCPU-hours."]}}